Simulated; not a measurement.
{"material": "amorphous SiO₂/largely crystalline HfO₂ with an oxide layer of 75% Al and 25% Eu", "family": "dipole layers between amorphous silica and largely crystalline hafnia", "design": {"dopant": "Eu", "codopant": "Al", "share": 75}, "added_cations_1e14_per_cm2": {"Al": 5.44, "Eu": 1.81}, "method": "Learned potentials made this structure. NEP89 quenched the two films, and PET-MAD relaxed them, and then, with every mass set to 25 u, melted the middle of the stack at 5000 K, held it at 3200 K for 4.5 ps, cooled it to 1400 K in 9 ps and then to 100 K, and relaxed it. r²SCAN in VASP at 420 eV (PAW, Γ point, dipole correction) then relaxed it for up to 12 steps, towards 0.12 eV/Å. Atoms tagged 0 stayed where the potentials put them, and those tagged 2 moved as one body. A threshold shift is the vacuum step of a blank, which is the same stack with a layer of HfO₂, less this stack's. The learned potential is poor for open 4f shells, so it melted Y in place of Eu, and only the DFT relaxation tells the two apart. There Eu is trivalent, with its 4f electrons held in the core, so their levels are left out of the gap. Our DFT code has no PAW file of Eu, Gd or Yb with 4f in the core, so VASP calculated these cells. The undoped ones are our DFT code's.", "check_against_measurements": "This method missed its check: for six elements, differences between mean shifts were 0.32 V off, where 0.25 was allowed and predicting no change gives 0.44. That supports a large change's direction, and not its size. The other quantities are unchecked. Measured with Al alone, in other stacks: +40 mV for each 10¹⁴/cm² (Suarez-Segovia et al., IEEE Electron Device Letters), and +0.12 V for 0.56 nm of its oxide (Zheng et al., IEEE Transactions on Electron Devices, 2022). No measured shift was compared for Eu.", "limits": "There is no silicon channel, gate metal or fixed charge, and the layer was put at the interface by hand. The potentials have no explicit long-range electrostatics. PET-MAD's energies favour large dipoles more than r²SCAN's do, so it probably exaggerates differences between layers. The slab's free faces can set its gap. The melt's height is fixed by an assumed volume for each oxide, which the added thickness mostly repeats.", "note": "This is one small glass. Its step scatters from glass to glass by 0.6 to 1.2 V, depending on the layer, so only the mean of many is a prediction. A state's shares are of its weight inside VASP's PAW spheres, and another division would give other shares.", "zero_of_the_shifts": "The blank only adds HfO₂ to HfO₂, which should shift nothing, yet its vacuum step lies 0.26 ± 0.05 V from that of the stack with no layer, for an unknown cause. So the zero of these shifts is unsure by about that much, and those from the blank were mostly more negative than the measured ones.", "threshold_shift_of_all_cells_V": {"mean": 0.061, "standard_error": 0.088, "cells": 125, "mean_from_the_stack_with_no_layer": 0.329}, "r2SCAN": {"vacuum_step_hafnia_less_silica_eV": -2.59, "slab_gap_eV": 3.445, "highest_filled_state_shares": {"Si": 0.0, "O": 0.88, "Hf": 0.1, "Al": 0.0, "Eu": 0.01}, "lowest_empty_state_shares": {"Si": 0.0, "O": 0.14, "Hf": 0.86, "Al": 0.0, "Eu": 0.0}, "threshold_shift_V": 0.569, "largest_force_left_eV_per_angstrom": 0.541, "dopants": {"Al": {"effective_coordination_number": 4.15, "oxygen_bond_angstrom": 1.782, "share_of_its_oxygens_on_Si": 0.35, "share_of_its_oxygens_on_Hf": 0.6}, "Eu": {"effective_coordination_number": 5.95, "oxygen_bond_angstrom": 2.372, "share_of_its_oxygens_on_Si": 0.25, "share_of_its_oxygens_on_Hf": 0.83}}, "Si_O_Si_bridges": 43, "oxygens_on_one_Si": 10, "O_O_bonds": 0}, "structure_from_the_learned_potentials": {"cell_angstrom": [10.5, 10.5, 29.0], "elements": "Si O O Si O O Si O O O O O O O O O O O Si Si O Si O O O O Si Si O O Si O O Si Si O Si O Si Si O O O O Si Si O O O O O O O Si Si O O O Si Si Si O O Si O O O Si O O O Si O Hf Hf O Hf O O O Hf O O Hf O O O O O O Hf Hf Hf O O O O Hf O Hf Hf O O Hf Hf O O Hf O Hf Hf O Hf O Hf O Hf O O O O O Hf O O Hf O O O Hf O O O O O O O O O O O Hf O Hf Al O Eu O O O Eu O Al O O O O O Al Al Al O Al O", "tags": "11011001011100100110111101100100010001010000011110010010001101101000101011122212211221222112121122221112122112222112111122112212112121122122111211111111111111111111", "positions_angstrom": [[5.212, 9.391, 11.235], [3.521, 6.655, 10.046], [6.627, 9.704, 5.634], [9.576, 2.14, 12.399], [6.022, 4.389, 13.844], [6.718, 4.893, 7.828], [4.509, 2.993, 8.541], [5.874, 2.965, 9.433], [7.6, 8.615, 7.926], [9.174, 0.559, 12.482], [4.401, 5.913, 12.563], [6.381, 8.715, 10.336], [5.556, 5.339, 5.49], [1.045, 4.351, 6.151], [4.17, 10.022, 10.16], [8.348, 3.036, 8.491], [1.243, 9.675, 5.765], [7.787, 4.728, 10.271], [0.72, 5.967, 12.64], [0.204, 8.68, 6.541], [4.25, 8.331, 11.978], [7.748, 8.375, 14.593], [5.898, 10.423, 12.243], [0.112, 9.191, 11.161], [4.457, 6.346, 7.61], [4.506, 10.067, 14.578], [3.511, 6.908, 11.67], [7.862, 9.688, 6.71], [9.864, 2.401, 6.454], [1.372, 4.48, 12.671], [4.021, 10.445, 8.65], [7.293, 3.114, 6.043], [2.915, 6.08, 5.517], [0.702, 2.257, 9.897], [3.371, 5.82, 8.673], [4.822, 3.277, 6.961], [7.117, 3.914, 9.071], [8.75, 9.868, 9.705], [1.555, 5.878, 6.407], [8.406, 6.013, 11.066], [3.652, 4.265, 9.09], [3.831, 10.454, 5.53], [1.917, 5.953, 7.988], [3.85, 1.557, 8.74], [6.113, 4.17, 6.489], [1.914, 2.994, 12.488], [8.489, 7.231, 9.975], [0.491, 9.661, 13.796], [7.374, 6.299, 12.221], [1.891, 1.73, 6.383], [5.171, 9.845, 7.669], [1.944, 2.523, 10.923], [8.015, 0.734, 7.199], [0.844, 2.901, 6.887], [9.882, 9.586, 12.598], [9.223, 9.119, 6.033], [2.683, 10.059, 7.815], [0.941, 3.118, 8.501], [10.364, 9.736, 9.585], [7.752, 8.587, 9.522], [2.395, 0.167, 6.328], [1.939, 6.924, 12.092], [8.501, 3.054, 13.134], [8.362, 2.306, 7.02], [0.571, 0.692, 9.463], [4.749, 7.971, 5.611], [0.517, 7.113, 6.149], [4.431, 6.442, 5.996], [9.936, 5.868, 11.629], [0.293, 8.938, 8.148], [9.915, 2.595, 10.869], [5.069, 9.499, 6.07], [2.746, 7.422, 16.315], [5.501, 3.619, 17.211], [5.773, 9.097, 18.944], [3.659, 9.088, 21.69], [4.776, 7.34, 21.979], [6.141, 0.337, 23.451], [10.389, 5.891, 17.491], [3.657, 5.593, 21.691], [4.774, 0.338, 21.976], [7.248, 9.991, 15.0], [6.383, 1.825, 17.489], [7.44, 9.082, 23.08], [3.659, 2.09, 21.689], [2.158, 7.421, 19.242], [8.909, 5.586, 21.691], [6.185, 2.082, 21.493], [8.584, 0.332, 23.502], [7.322, 7.706, 19.08], [0.861, 0.837, 15.095], [2.191, 9.087, 23.084], [0.89, 5.653, 19.23], [3.335, 3.84, 23.503], [5.18, 5.452, 17.991], [7.093, 4.167, 16.157], [8.584, 3.831, 23.5], [4.774, 3.841, 21.977], [8.589, 7.334, 23.508], [7.436, 2.082, 23.077], [0.307, 1.999, 19.312], [5.132, 8.04, 17.32], [2.457, 5.015, 18.043], [2.188, 2.089, 23.079], [3.823, 9.194, 16.082], [0.892, 3.839, 23.453], [8.91, 9.082, 21.69], [8.97, 7.339, 17.952], [8.804, 2.169, 18.603], [10.028, 7.334, 21.982], [10.024, 3.834, 21.977], [0.939, 9.077, 21.5], [7.439, 5.583, 23.08], [9.942, 0.319, 16.38], [0.941, 9.166, 19.356], [3.34, 7.341, 23.51], [6.951, 1.748, 19.406], [5.058, 0.519, 19.861], [10.399, 3.943, 19.914], [1.981, 0.517, 19.157], [6.187, 9.08, 21.496], [6.147, 7.334, 23.453], [3.611, 6.732, 17.985], [6.221, 3.647, 19.404], [6.142, 3.837, 23.451], [2.188, 5.589, 23.083], [10.085, 0.158, 19.896], [0.935, 2.082, 21.495], [8.638, 7.928, 15.944], [8.042, 0.657, 16.574], [6.186, 5.584, 21.495], [7.348, 10.297, 18.46], [0.937, 5.583, 21.497], [8.136, 5.444, 18.409], [4.887, 7.31, 19.822], [3.334, 0.34, 23.501], [8.908, 2.081, 21.687], [4.038, 3.808, 15.848], [0.897, 7.333, 23.458], [0.893, 0.339, 23.452], [0.042, 8.636, 17.707], [6.494, 5.816, 19.428], [4.248, 10.208, 17.746], [10.024, 0.333, 21.978], [4.613, 3.329, 14.187], [0.336, 6.462, 14.121], [9.145, 3.924, 17.138], [10.126, 7.301, 19.826], [1.945, 2.295, 15.659], [0.789, 3.009, 17.708], [0.637, 8.026, 15.494], [8.728, 8.61, 13.284], [6.025, 6.072, 13.243], [8.521, 2.308, 15.619], [0.628, 2.066, 13.178], [3.335, 2.773, 13.167], [3.688, 2.586, 18.117], [1.97, 9.903, 15.899], [3.647, 0.978, 18.746], [2.487, 3.335, 16.979], [5.887, 0.309, 13.916], [6.47, 7.442, 14.371], [7.328, 3.236, 14.486], [5.932, 2.008, 14.428]]}, "structure_after_r2SCAN": {"cell_angstrom": [10.5, 10.5, 29.0], "elements": "Si O O Si O O Si O O O O O O O O O O O Si Si O Si O O O O Si Si O O Si O O Si Si O Si O Si Si O O O O Si Si O O O O O O O Si Si O O O Si Si Si O O Si O O O Si O O O Si O Hf Hf O Hf O O O Hf O O Hf O O O O O O Hf Hf Hf O O O O Hf O Hf Hf O O Hf Hf O O Hf O Hf Hf O Hf O Hf O Hf O O O O O Hf O O Hf O O O Hf O O O O O O O O O O O Hf O Hf Al O Eu O O O Eu O Al O O O O O Al Al Al O Al O", "tags": "11011001011100100110111101100100010001010000011110010010001101101000101011122212211221222112121122221112122112222112111122112212112121122122111211111111111111111111", "positions_angstrom": [[5.273, 9.288, 11.157], [3.393, 6.642, 10.08], [6.627, 9.704, 5.634], [9.896, 2.139, 12.339], [6.275, 4.357, 13.422], [6.718, 4.893, 7.828], [4.509, 2.993, 8.541], [5.867, 2.979, 9.446], [7.6, 8.615, 7.926], [9.408, 0.59, 12.441], [4.507, 5.899, 12.449], [6.356, 8.46, 10.277], [5.556, 5.339, 5.49], [1.045, 4.351, 6.151], [4.217, 9.97, 10.14], [8.348, 3.036, 8.491], [1.243, 9.675, 5.765], [7.77, 4.71, 10.294], [0.812, 5.635, 12.46], [0.204, 8.68, 6.541], [4.231, 8.329, 11.98], [7.86, 8.342, 14.246], [6.133, 10.31, 12.02], [0.289, 9.216, 11.043], [4.457, 6.346, 7.61], [4.741, 10.235, 14.281], [3.508, 6.887, 11.682], [7.862, 9.688, 6.71], [9.864, 2.401, 6.454], [1.692, 4.333, 12.139], [4.021, 10.445, 8.65], [7.293, 3.114, 6.043], [2.915, 6.08, 5.517], [0.794, 2.15, 9.778], [3.371, 5.82, 8.673], [4.822, 3.277, 6.961], [7.117, 3.914, 9.071], [8.744, 9.766, 9.785], [1.555, 5.878, 6.407], [8.544, 5.957, 10.987], [3.652, 4.265, 9.09], [3.831, 10.454, 5.53], [1.917, 5.953, 7.988], [3.85, 1.557, 8.74], [6.113, 4.17, 6.489], [2.184, 2.822, 12.189], [8.593, 7.146, 9.881], [0.577, 9.457, 13.68], [7.629, 6.342, 12.211], [1.891, 1.73, 6.383], [5.171, 9.845, 7.669], [2.108, 2.166, 10.72], [8.015, 0.734, 7.199], [0.844, 2.901, 6.887], [10.014, 9.56, 12.453], [9.223, 9.119, 6.033], [2.683, 10.059, 7.815], [0.941, 3.118, 8.501], [10.352, 9.712, 9.522], [7.773, 8.479, 9.506], [2.395, 0.167, 6.328], [1.989, 6.847, 12.375], [8.909, 3.264, 12.889], [8.362, 2.306, 7.02], [0.458, 0.677, 9.267], [4.749, 7.971, 5.611], [0.517, 7.113, 6.149], [4.431, 6.442, 5.996], [10.107, 5.703, 11.403], [0.293, 8.938, 8.148], [10.127, 2.578, 10.806], [5.069, 9.499, 6.07], [3.417, 6.959, 15.624], [5.958, 3.328, 16.666], [6.248, 8.845, 18.354], [4.059, 8.845, 20.959], [5.176, 7.097, 21.248], [6.541, 0.094, 22.72], [10.947, 5.87, 16.787], [4.057, 5.35, 20.959], [5.174, 0.096, 21.245], [7.514, 9.951, 14.724], [6.831, 1.523, 16.882], [7.84, 8.839, 22.348], [4.059, 1.848, 20.957], [2.571, 7.248, 18.478], [9.309, 5.343, 20.96], [6.585, 1.84, 20.762], [8.984, 0.09, 22.77], [7.798, 7.452, 18.577], [1.557, 0.444, 14.865], [2.591, 8.844, 22.352], [1.326, 5.393, 18.548], [3.735, 3.598, 22.772], [5.669, 5.166, 17.418], [7.506, 4.017, 15.636], [8.984, 3.588, 22.769], [5.174, 3.599, 21.245], [8.988, 7.092, 22.776], [7.836, 1.839, 22.346], [0.682, 1.737, 18.397], [5.744, 7.705, 16.742], [3.004, 4.773, 17.631], [2.588, 1.846, 22.348], [4.516, 8.744, 15.386], [1.292, 3.596, 22.721], [9.31, 8.839, 20.959], [9.383, 7.184, 17.365], [9.186, 1.98, 17.856], [10.428, 7.091, 21.251], [10.424, 3.591, 21.246], [1.339, 8.835, 20.768], [7.839, 5.34, 22.348], [10.722, 0.582, 16.333], [1.384, 8.957, 18.625], [3.74, 7.098, 22.778], [7.406, 1.496, 18.798], [5.481, 0.261, 19.165], [10.822, 3.661, 19.194], [2.406, 0.297, 18.384], [6.587, 8.838, 20.764], [6.547, 7.092, 22.722], [4.135, 6.465, 17.418], [6.772, 3.408, 18.726], [6.542, 3.594, 22.72], [2.588, 5.347, 22.351], [10.521, -0.057, 19.186], [1.335, 1.84, 20.764], [8.742, 7.752, 15.493], [8.68, 0.543, 16.221], [6.586, 5.342, 20.763], [7.839, 10.061, 17.975], [1.336, 5.34, 20.766], [8.688, 5.257, 17.702], [5.321, 7.061, 19.162], [3.734, 0.098, 22.77], [9.308, 1.839, 20.956], [4.401, 3.764, 15.4], [1.297, 7.091, 22.727], [1.293, 0.096, 22.721], [0.383, 8.516, 16.998], [7.036, 5.558, 18.746], [4.655, 9.742, 17.147], [10.424, 0.09, 21.246], [4.899, 3.29, 13.748], [0.299, 5.686, 13.985], [9.731, 3.906, 16.172], [10.586, 7.098, 19.143], [2.768, 1.766, 15.398], [1.276, 3.051, 16.973], [1.26, 7.47, 15.014], [8.776, 8.584, 12.904], [6.165, 6.075, 13.024], [8.824, 2.023, 15.022], [0.955, 2.027, 13.087], [3.633, 2.672, 12.786], [4.227, 2.339, 17.584], [2.553, 9.356, 15.422], [4.103, 0.658, 17.987], [3.024, 3.159, 16.476], [6.196, 0.311, 13.66], [6.403, 7.599, 14.072], [7.592, 3.199, 14.027], [6.218, 2.024, 13.999]]}, "run_times": ["melt and quench of 2 cells with the learned potential PET-MAD, 64 runs (164 atoms): 3,118 to 6,490 s each on 4 vCPUs (AMD EPYC).", "r²SCAN relaxation in VASP, 128 runs (164 atoms): 824 to 10,440 s each on 16 vCPUs (AMD EPYC, Intel Xeon).", "HSE06 single point in VASP, 4 runs (164 atoms): 1,146 to 2,116 s each on 16 vCPUs (AMD EPYC)."]}